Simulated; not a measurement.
{"formula": "Cr5Ir6Ga", "space_group": "Immm", "property": "Mössbauer parameters", "of": {"nucleus": "193Ir"}, "method": {"name": "r²SCAN", "program": "dft", "known_error": "These runs use the DFT code's usual PAW data, as the ground state did."}, "notes": ["The hyperfine field rests on the calculated magnetic order, leaves out its orbital and dipolar parts, which can be as large, and isn't given as a value. It has hardly been tested at this nucleus, and may be several times off.", "Spin–orbit coupling is left out, which can move the gradients at and beside Ir. In our tests it moved some heavy elements' by next to nothing, and Bi's in Bi₂Se₃ by over half.", "The gradients are those of the magnetic state, whose order, uneven filling of the orbitals or slight distortion can give a site a gradient or an asymmetry that the structure's symmetry forbids.", "The remaining notes are on the crystal's structure and ground state.", "r²SCAN can give a metal moments that are too large, or that the real one lacks, and can choose the wrong order.", "r²SCAN's large moments on Cr made several metals' volumes over 5% too large in our tests."], "values": {"sites": {"Ir1": {"isomer_shift_mm_per_s": 0.55, "quadrupole_splitting_mm_per_s": 2.45, "Vzz_1e21_V_per_m2": 15.4, "asymmetry": 0.43, "Vzz_axis": "along b", "contact_hyperfine_field_T": null}, "Ir2": {"isomer_shift_mm_per_s": 0.87, "quadrupole_splitting_mm_per_s": 2.31, "Vzz_1e21_V_per_m2": 14.9, "asymmetry": 0.15, "Vzz_axis": "along b", "contact_hyperfine_field_T": null}}, "mean_isomer_shift_mm_per_s": 0.77}, "structure": {"cell": {"a": 3.915, "b": 7.127, "c": 11.767}, "sites": [["Cr", "2a", 0, 0, 0], ["Cr", "4i", 0, 0, 0.3199], ["Cr", "4j", 0.5, 0, 0.1579], ["Ir", "4h", 0, 0.2361, 0.5], ["Ir", "8l", 0, 0.257, 0.1673], ["Ga", "2d", 0.5, 0, 0.5]], "relaxed_in": "r²SCAN", "starting_structure": "a calculated one from the Alexandria database"}, "ground_state": {"method": "r²SCAN", "program": "dft", "energy_above_hull_meV_per_atom": 0, "magnetic_order": "antiferromagnetic"}, "notes_on_the_results": {"notes": ["The parameters are for atoms at rest. Velocities are for the γ ray of 73 keV. The splitting has the sign of eQVzz, for the ground level's tabulated quadrupole moment Q of +751 mb (Stone, IAEA, INDC(NDS)-0833, 2021). A site's number counts its element's sites in the structure's order.", "At Ir1 the calculation gives a contact hyperfine field of size 14.9 T.", "At Ir2 the calculation gives a contact hyperfine field of size 5.1 T.", "By Löwdin's projections in the DFT code, Ir1's d orbitals hold 8.00 electrons, and dxy + dx²−y² − (dxz + dyz)/2 − dz² is −0.04, with z along the axis of Vzz; Ir2's d orbitals hold 7.98 electrons, and dxy + dx²−y² − (dxz + dyz)/2 − dz² is −0.06, with z along the axis of Vzz. These counts move charge from anions to cations, so they compare only between sites with like neighbours, and to about 0.03 electron. A positive imbalance makes Vzz more positive, but uneven p orbitals, which aren't counted, often outweigh it.", "The isomer shift is against Ir metal, from the density at the nucleus by a straight line that is fitted to the measured shifts of 7 sites. So few sites make the known error itself unsure, and five of them are complex ions, which we calculated in salts of our own choice."]}, "run_times": {"this_property": ["r²SCAN single point with electric field gradients (24 atoms, 576 k-points, spin-polarised): 2.5 min on 16 vCPUs (Intel Xeon).", "r²SCAN single point with electric field gradients on a coarser k-mesh as a check (24 atoms, 270 k-points, spin-polarised): 65 s on 16 vCPUs (Intel Xeon).", "r²SCAN single point (24 atoms, 270 k-points, spin-polarised): 65 s on 16 vCPUs (AMD EPYC).", "Together these used 74 vCPU-minutes."]}}